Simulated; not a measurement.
{"formula": "Zr3Cu4Sn4", "space_group": "Immm", "property": "optical response and colour of a metal", "method": {"name": "r²SCAN", "program": "dft", "known_error": "In our tests on 21 metals, its reflectance near 633 nm missed the measured one by 4 percentage points in the median, but by 19 to 28 in copper, TiN and AuAl₂, and in an earlier test by 38 in VN."}, "notes": ["The spectrum is that of independent particles, without local fields or spin–orbit coupling. The free electrons' damping isn't calculated, but taken as 0.1 eV. The transitions between bands are smeared by 0.1 eV, and their lifetimes, which would smooth peaks and dips, are left out.", "A reflectance is a flat surface's at normal incidence, and the colour is that of its mirror reflection in daylight. They and ε are means over polarisations. The film is free-standing and has that mean ε, and the sunlight is AM1.5G. The sphere is far smaller than the wavelength, and a value for a range is a mean over photon energy.", "r²SCAN puts the filled d bands of Cu too high, so any transitions from them begin too low, in a true metal by some tenths of an eV.", "The lowest plasmon is taken as the first energy at which ε₁ rises through zero with an ε₂ under 2, or under 5 if that zero is sharp. The strongest peak of energy loss can lie far higher. Over 8 eV ε₁ often grazes zero, so the plasmon can be many eV wide, and another zero could have counted. Its energy hasn't been tested against measurement."], "values": {"unscreened_plasma_energy_of_free_electrons_eV": 3.1, "least_unscreened_plasma_energy_over_polarisations_eV": 2.93, "polarisation_of_plasmon_and_onset": "along b", "lowest_plasmon_eV": 15.01, "interband_onset_eV": null, "reflectance_percent": {"450 nm": 51, "550 nm": 53, "633 nm": 51, "650 nm": 51}, "permittivity_at_633_nm": {"ε1": 11, "ε2": 22}, "interband_ε2": {"0.5 eV": 40, "0.75 eV": 26, "1 eV": 21, "1.25 eV": 17, "1.5 eV": 18, "2 eV": 23, "3 eV": 17, "5 eV": 11}, "colour_CIELAB": {"L*": 78, "a*": -3, "b*": 1, "C*": 3}, "sunlight_absorbed_by_an_opaque_piece_percent": 48, "daylight_through_a_10_nm_film_percent": 18, "width_of_hyperbolic_range_eV": 0.0, "absorption_of_a_small_sphere_in_water_um2_per_um3": {"400 to 700 nm": 11, "700 to 1350 nm": 4.9}, "mean_interband_ε2_from_800_to_2500_nm": 23}, "structure": {"cell": {"a": 4.273, "b": 6.81, "c": 14.061}, "sites": [["Zr", "2a", 0, 0, 0], ["Zr", "4j", 0.5, 0, 0.374], ["Cu", "8l", 0, 0.3079, 0.3268], ["Sn", "4h", 0, 0.2081, 0.5], ["Sn", "4i", 0, 0, 0.2145]], "relaxed_in": "r²SCAN", "starting_structure": "a calculated one from the Open Quantum Materials Database"}, "ground_state": {"method": "r²SCAN", "program": "dft", "energy_above_hull_meV_per_atom": 63, "magnetic_order": "none"}, "notes_on_the_results": {"notes": ["The free electrons' plasma energy is 3.10 eV (2.9 along a, 3.4 along b and 2.9 along c). The plasmon is given for light polarised along b, where the crystal conducts best. That polarisation's ε₁ first rises through zero at 0.93 eV, but with an ε₂ of 24 that is too damped to count as a plasmon. The lowest zero that is sharp, or has little loss, is the plasmon at 15.01 eV.", "Up to 8 eV, the mean ε₂ of the transitions between bands has a local peak of 24 at 2.2 eV. For light polarised along b, the ε₂ of the transitions between bands is already over 1 at 0.3 eV, the lowest energy that is looked at, so no onset is given. A clear window, in which it stays under 1 just above the plasmon, is looked for only where the plasmon lies under 5 eV.", "At 633 nm, depending on the polarisation, it reflects 52% along a, 48% along b and 52% along c, a contrast of 4 points.", "The absorption of a small sphere of it in water has no strong, clear peak between 0.5 and 5 eV, but rises to 49 μm² per μm³ by 5 eV. The sphere's plasmon needs ε₁ near −3.5 and a small ε₂.", "From 3.62 eV to 4.71 eV, ε₁ is negative for one polarisation and positive for another, and that is the widest of several such stretches. But to count as hyperbolic it has to be larger in size than ε₂ in both, and no such range is 0.05 eV wide. Within that stretch it comes nearest at 4.48 eV, where ε is −2.6 + 13i along a, 3.2 + 13i along b and −3.6 + 13i along c."]}, "run_times": {"this_property": ["r²SCAN single point with independent-particle optics (11 atoms, 320 k-points, 160-point k-mesh for the optics, 160 bands, k·p interpolation between the k-points): 2.9 min on 4 vCPUs (Intel Xeon)."]}}